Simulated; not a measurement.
{"formula": "CuAuSe3S", "space_group": "P2_1/m", "property": "refractive index and optical absorption", "method": {"name": "r²SCAN by independent particles, moved to HSE06's gap, without excitons, local fields, phonons or spin–orbit coupling", "program": "dft", "known_error": "In our tests on 54 crystals with direct gaps over 1.2 eV, it missed the refractive index measured below the gap by 3% on average, while Abbe numbers were about a quarter too high, and absorption near the edge was often only half the measured."}, "notes": ["Local fields, which are strong in a molecule or a molecular ion, would lower the index most along its bonds, and can halve the birefringence. If p, d or f levels of Au form a band edge, spin–orbit coupling mixes them, which can brighten a weak or forbidden transition, though not one that parity forbids, and can shrink the spread between polarisations.", "The onsets share the error of HSE06's gap. In our tests on 80 compounds of Cu or Ag, HSE06 missed the measured gap by 0.35 eV on average, and was usually too narrow.", "Coordinates of k are in the reciprocal axes of the conventional cell.", "The remaining notes are on the crystal's structure and ground state.", "r²SCAN puts Cu's and Ag's filled d levels too high, so such a compound's gap is typically 0.6 to 1.1 eV too narrow, and can close."], "values": {"refractive_index_at_long_wavelengths": 3.72, "electronic_permittivity": 13.8, "refractive_index_at_589_nm": 4.56, "refractive_index_at_589_nm_by_polarisation": {"at 35° from a": 3.43, "along b": 4.55, "at 30° from c": 5.52}, "birefringence_at_long_wavelengths": 0.651, "birefringence_at_589_nm": 2.087, "abbe_number": null, "onset_of_direct_absorption_at_1_per_μm_eV": 1.28, "onset_above_band_gap_eV": 0.68, "onset_of_direct_absorption_at_10_per_μm_eV": 1.63, "direct_absorption_at_589_nm_per_μm": 52, "efficiency_of_an_ideal_solar_cell_0.5_μm_thick_by_direct_absorption_percent": 10.5}, "structure": {"cell": {"a": 4.494, "b": 7.297, "c": 8.041, "beta": 94.96}, "sites": [["Cu", "2e", 0.4657, 0.25, 0.3482], ["Au", "2a", 0, 0, 0], ["Se", "2e", 0.6512, 0.25, 0.0718], ["Se", "4f", 0.1083, 0.5054, 0.3091], ["S", "2e", 0.5886, 0.25, 0.6279]], "relaxed_in": "r²SCAN", "starting_structure": "a calculated one from the Open Quantum Materials Database"}, "ground_state": {"method": "r²SCAN", "program": "dft", "energy_above_hull_meV_per_atom": 39, "magnetic_order": "none"}, "notes_on_the_results": {"notes": ["Every transition is moved up by 0.49 eV, which makes the least direct gap 1.20 eV, as in HSE06. The band gap in HSE06 is 0.60 eV, and without phonons nothing is absorbed between the two.", "The transition across r²SCAN's least direct gap, at a point near k = (0, 0.17, 0), is weak: its Kane energy 2|p|²/m is 0.14 eV, as a mean over polarisations. The first transition at that point whose mean Kane energy is 1 eV or more lies 0.94 eV higher.", "Some polarisation reaches 1 per μm at 1.23 eV, and at 1.45 eV all of them do, a spread of 0.22 eV. The first polarisation lies along b and the last at 6° from c, 90° apart. In between, the strongest absorption falls back to 1.7 per μm, at 1.40 eV.", "Up to 8 eV, the mean ε₂, smoothed by 0.1 eV, has peaks of 21 at 2.2 eV and 8.4 at 5.0 eV.", "Light of 589 nm lies above the direct gap, so the index there is the real part of a complex one, which we haven't tested and which can change fast with the wavelength. The mean index doesn't rise from 656 nm to 486, where it is 4.99 and 3.03, so it has no Abbe number.", "Sunlight (AM1.5G) offers 62.1 mA/cm² above the band gap of 0.60 eV, of which a film 500 nm thick on a mirror, with no reflection at its front, absorbs 35.9 by direct transitions. With only the radiative loss of a perfect absorber with that gap, a film's efficiency would be 10.5%. With so indirect a gap a real film also absorbs with a phonon's help, as silicon does, and could be far more efficient."]}, "run_times": {"this_property": ["HSE06 single point with band energies (12 atoms, 72 k-points, bands at 6 k-points): 44 s on 16 vCPUs (AMD EPYC).", "HSE06 single point (12 atoms, 72 k-points): 39 s on 16 vCPUs (AMD EPYC).", "r²SCAN single point with independent-particle optics (12 atoms, 128 k-points, 142 bands, k·p interpolation between the k-points): 1.7 min on 4 vCPUs (AMD EPYC).", "r²SCAN single point with independent-particle optics (12 atoms, 128 k-points, 1 k-point for the optics, 18 empty bands): 47 s on 4 vCPUs (AMD EPYC).", "Together these used 32 vCPU-minutes."]}}